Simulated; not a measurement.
{"molecule": "Cu(acac)(C2H4)", "what": "How (acetylacetonato)(ethylene)copper ionises, takes up an electron and breaks into ions, in the gas", "formula": "C7H11CuO2", "ligands": {"acac": "acetylacetonato", "C2H4": "ethylene"}, "about": "Each species is calculated as one molecule in vacuum, in its lowest form found. Molecules are chosen to fill series, and some have never been made.", "series": ["The ions of M(acac)(C2H4), in the gas", "The ions of Cu(C2H4)X, in the gas", "The ions of Cu(acac)L (L neutral), in the gas", "Ions by the loss of acac from M(acac)(C2H4), in the gas", "Ions by the loss of X from Cu(C2H4)X, in the gas", "Ions by the loss of acac from Cu(acac)L (L neutral), in the gas", "Ions by the loss of C2H4 from M(acac)(C2H4), in the gas", "Ions by the loss of C2H4 from Cu(C2H4)X, in the gas", "Ions by the loss of L from Cu(acac)L (L neutral), in the gas"], "method": {"program": "PySCF 2.15.1, with density fitting. Our own code converges most of its orbitals, by direct minimisation, moves the atoms, and does some of its sums in a faster order.", "structures": "Relaxed in ωB97X-D3(BJ) and def2-TZVP (def2-SVP on C and H past 12 atoms), with core potentials beyond Kr, and with diffuse s and p functions for an anion. Differences of its forces gave the harmonic vibrations. Hirshfeld's charges and spins rest on spherical, spin-restricted Hartree–Fock atoms in their ground configurations, with fractional fillings.", "search": "A neutral's shapes, conformers and spins were searched with the learned potential OrbMol-v2, and then with DFT. Each ion was relaxed in its likely spins, first in def2-SVP, from the neutral's structure, from forms that the potential proposed and, with up to 8 atoms, from stretched and bent ones. It's the lowest form that any start reached, even if its bonds changed. Other isomers weren't searched for, and may lie lower.", "energies": "Differences of single points on those structures, with all electrons and scalar relativity (X2C), in x2c-TZVPPall with diffuse s, p and d functions (on H, x2c-TZVPall with a diffuse s). Each electronic state is the lowest found in ωB97X-D3(BJ), and the other methods start from it. Open shells are unrestricted, and so is a singlet where that was found to lower it. The main method is ωB97M-V, whose VV10 term is added after convergence, and B2GP-PLYP is a double hybrid. Each species has the spin that is lowest in ωB97M-V, unless all three other functionals put another lower. PBE0, and r²SCAN more so, tend to spread a hole or an extra electron too widely, which makes such ions too stable. An anion counts only if it holds its electron, in ωB97M-V and at its own structure, since the energy of one that doesn't depends on the basis.", "shared_terms": "Every method's value includes the same spin–orbit shift, from two-component X2C with Boettger's screening, in a split-valence basis, with 30% exact and 70% non-collinear Slater exchange, whose spin part is scaled where a transition metal's spin would otherwise change. In tests that scaling itself lowered a state by up to 0.14 eV (2% of an ionisation energy), and which states had it isn't recorded. The shift can also miss much of a degenerate level's lowering, which matters most in small radicals of heavy metals. Adiabatic values and thresholds are for 0 K, with the same unscaled zero-point energies. Vertical ones have none. An affinity is positive where the anion lies below the neutral.", "neutrals_whose_search_was_refined_in_PBE0-D3(BJ)_in_dft": ["Cu(acac)(C2H4)", "acac", "Cu(acac)", "C2H4"]}, "checks_against_measurements": ["On 24 measured vertical ionisation energies of transition metals' compounds (d⁰ and d¹⁰ halides and oxides, metallocenes and two carbonyls), ωB97M-V is off by a mean of 0.22 eV (2.3%), which passes the limit of 5% that was set beforehand, as do its trends. It had no case like this one, so this counts as unchecked.", "On 23 measured adiabatic ionisation energies of transition metals' compounds (small oxides, carbonyls, Cp compounds and three monofluorides), ωB97M-V is off by a mean of 0.22 eV (2.9%), which passes the limit of 5% that was set beforehand, as do its trends. It had no case like this one, so this counts as unchecked.", "On 16 measured thresholds of dissociative ionisation (of halomethanes, three hydrides and three carbonyls), ωB97M-V is off by a mean of 0.25 eV (2.1%), which passes the limit of 3% that was set beforehand, as do its trends. It had no case like this one, so this counts as unchecked.", "Vertical affinities and the other thresholds have no check of their own."], "check_of_the_search": "120 of these molecules, of up to 25 atoms, were drawn at random and calculated again from other starts, with twice the search. Of 63 main-group ones, 59 kept their ionisation energies and adiabatic affinity within 0.05 eV (about 0.5% of an ionisation energy), and in 1 a value changed by over 0.2 eV or only one search found the ion. Of 57 with a transition metal, 54 kept their ionisation energies and adiabatic affinity within 0.05 eV (about 0.5% of an ionisation energy), and in none a value changed by over 0.2 eV or only one search found the ion.", "check_in_a_second_code": "Psi4 1.11 repeated ωB97M-V's single points for 56 small molecules drawn at random, from its own first guess and with no search for the electronic state. Of 99 adiabatic ionisation energies and affinities, 88 agree within 0.02 eV (about 0.2% of an ionisation energy, or 1% of an affinity), and 9 differ by over 0.1 eV. In 8 of those Psi4's total energies are the higher, as they would be if it stopped in a higher state. The median difference is 0.3 meV. ", "doubts": ["Some of these results are doubtful; see the notes after them."], "ionisation": {"vertical_ionisation_energy": {"eV": {"ωB97M-V": 8.09, "PBE0-D3(BJ)": 7.97, "r²SCAN-D4": 7.79, "B2GP-PLYP-D3(BJ)": 8.24}, "agreement": "They agree on its sign, and span 0.45 eV (6% of ωB97M-V's).", "of_which_eV": {"spin–orbit": 0.0}}, "adiabatic_ionisation_energy": {"eV": {"ωB97M-V": 7.69, "PBE0-D3(BJ)": 7.7, "r²SCAN-D4": 7.77, "B2GP-PLYP-D3(BJ)": 7.87}, "agreement": "They agree on its sign, and span 0.18 eV (2% of ωB97M-V's).", "of_which_eV": {"zero-point": -0.06, "spin–orbit": 0.0}}, "the_ion's_relaxation_from_the_neutral's_structure_in_ωB97M-V_eV": -0.34, "the_orbital_that_is_emptied_in_ωB97M-V": {"percent_on": {"C 2p": 56, "O 2p": 36}, "rms_radius_Å": 1.8, "without_that_electron_it_is_a": "doublet"}}, "attachment": {"notes": ["At the neutral's structure, Cu(acac)(C2H4)⁻ isn't bound in these calculations, so no vertical affinity is given.", "The lowest form found of Cu(acac)(C2H4)⁻ doesn't hold its electron in ωB97M-V."]}, "breaking": {"a_threshold_is": "The least energy that an electron has to bring, for two parts at rest in their lowest forms. An ion can appear later than that, since no barrier or rate of breaking is calculated, and attachment happens only at the molecule's resonances, which aren't calculated either. A negative threshold means that the step gives out energy. To break a bond into neutrals or an ion pair, an electron usually has to excite the molecule first, which can take several eV more than the energy given. Only the breaks that are listed were calculated, and another, such as one within a ligand or the loss of H2 or HX, may need less.", "breaks": [{"parts": [{"species": "Cu(C2H4)", "name": "(ethylene)copper", "spins": {"Cu(C2H4)": "doublet", "Cu(C2H4)⁺": "singlet", "Cu(C2H4)⁻": "singlet"}, "in_ωB97M-V_eV": {"adiabatic ionisation energy": 5.81, "adiabatic electron affinity, to Cu(C2H4)⁻ (as loosely held pieces)": 0.98}, "notes": ["Cu(C2H4)⁻ has 2 stretched or broken Cu–C bonds (4.22, 4.99 Å). Without the long bonds, its pieces are Cu (Hirshfeld charge -0.89) and C2H4 (Hirshfeld charge -0.11).", "In the search's def2-SVP, the lowest form with the neutral's bonds is a triplet 0.7 eV higher, which may not be a minimum."]}, {"species": "acac", "name": "the neutral radical of the acetylacetonato ligand", "spins": {"acac": "doublet", "acac⁺": "singlet", "acac⁻": "singlet"}, "in_ωB97M-V_eV": {"adiabatic ionisation energy, to acac⁺ (rearranged)": 8.28, "adiabatic electron affinity": 2.71}, "notes": ["acac⁺ has 1 new O–C contact at a bonding distance (1.54 Å).", "In the search's def2-SVP, the lowest form with the neutral's bonds is a triplet 1.3 eV higher, which may not be a minimum."]}], "thresholds": [{"bond dissociation energy at 0 K": "Cu(acac)(C2H4) → Cu(C2H4) + acac", "eV": {"ωB97M-V": 4.68, "PBE0-D3(BJ)": 4.65, "r²SCAN-D4": 5.04, "B2GP-PLYP-D3(BJ)": 5.02}, "agreement": "They agree on its sign, and span 0.39 eV (8% of ωB97M-V's).", "of_which_eV": {"zero-point": -0.15, "spin–orbit": 0.0}}, {"dissociative ionisation": "e⁻ + Cu(acac)(C2H4) → Cu(C2H4)⁺ + acac + 2 e⁻", "eV": {"ωB97M-V": 10.49, "PBE0-D3(BJ)": 10.59, "r²SCAN-D4": 11.11, "B2GP-PLYP-D3(BJ)": 10.89}, "agreement": "They agree on its sign, and span 0.62 eV (6% of ωB97M-V's).", "of_which_eV": {"zero-point": -0.12, "spin–orbit": 0.0}, "dissociation_energy_of_Cu(acac)(C2H4)⁺_into_these_in_ωB97M-V_eV": 2.8}, {"dissociative ionisation": "e⁻ + Cu(acac)(C2H4) → Cu(C2H4) + acac⁺ (rearranged) + 2 e⁻", "eV": {"ωB97M-V": 12.97, "PBE0-D3(BJ)": 13.02, "r²SCAN-D4": 13.46, "B2GP-PLYP-D3(BJ)": 13.33}, "agreement": "They agree on its sign, and span 0.49 eV (4% of ωB97M-V's).", "of_which_eV": {"zero-point": -0.12, "spin–orbit": 0.0}, "dissociation_energy_of_Cu(acac)(C2H4)⁺_into_these_in_ωB97M-V_eV": 5.28}, {"dissociative attachment": "e⁻ + Cu(acac)(C2H4) → Cu(C2H4)⁻ (as loosely held pieces) + acac", "eV": {"ωB97M-V": 3.7, "PBE0-D3(BJ)": 3.68, "r²SCAN-D4": 4.13, "B2GP-PLYP-D3(BJ)": 4.06}, "agreement": "They agree on its sign, and span 0.45 eV (12% of ωB97M-V's).", "of_which_eV": {"zero-point": -0.17, "spin–orbit": 0.0}}, {"dissociative attachment": "e⁻ + Cu(acac)(C2H4) → Cu(C2H4) + acac⁻", "eV": {"ωB97M-V": 1.97, "PBE0-D3(BJ)": 1.96, "r²SCAN-D4": 2.33, "B2GP-PLYP-D3(BJ)": 2.21}, "agreement": "They agree on its sign, and span 0.37 eV (19% of ωB97M-V's).", "of_which_eV": {"zero-point": -0.14, "spin–orbit": 0.0}}, {"ion pair": "e⁻ + Cu(acac)(C2H4) → Cu(C2H4)⁺ + acac⁻ + e⁻", "eV": {"ωB97M-V": 7.78, "PBE0-D3(BJ)": 7.91, "r²SCAN-D4": 8.41, "B2GP-PLYP-D3(BJ)": 8.08}, "agreement": "They agree on its sign, and span 0.63 eV (8% of ωB97M-V's).", "of_which_eV": {"zero-point": -0.11, "spin–orbit": 0.0}}]}, {"parts": [{"species": "Cu(acac)", "name": "(acetylacetonato)copper", "spins": {"Cu(acac)": "singlet", "Cu(acac)⁺": "doublet", "Cu(acac)⁻": "doublet"}, "in_ωB97M-V_eV": {"adiabatic ionisation energy": 7.74, "adiabatic electron affinity": 0.3}}, {"species": "C2H4", "name": "ethylene", "spins": {"C2H4": "singlet", "C2H4⁺": "doublet"}, "in_ωB97M-V_eV": {"adiabatic ionisation energy": 10.23}, "notes": ["No form of C2H4⁻ was found that holds its electron and lies less than 1 eV above C2H4, in ωB97X-D3(BJ) and without zero-point energy."]}], "thresholds": [{"bond dissociation energy at 0 K": "Cu(acac)(C2H4) → Cu(acac) + C2H4", "eV": {"ωB97M-V": 1.49, "PBE0-D3(BJ)": 1.66, "r²SCAN-D4": 2.02, "B2GP-PLYP-D3(BJ)": 1.71}, "agreement": "They agree on its sign, and span 0.53 eV (36% of ωB97M-V's).", "of_which_eV": {"zero-point": -0.08, "spin–orbit": 0.0}}, {"dissociative ionisation": "e⁻ + Cu(acac)(C2H4) → Cu(acac)⁺ + C2H4 + 2 e⁻", "eV": {"ωB97M-V": 9.23, "PBE0-D3(BJ)": 9.14, "r²SCAN-D4": 9.27, "B2GP-PLYP-D3(BJ)": 10.12}, "agreement": "They agree on its sign, and span 0.98 eV (11% of ωB97M-V's).", "of_which_eV": {"zero-point": -0.07, "spin–orbit": 0.0}, "dissociation_energy_of_Cu(acac)(C2H4)⁺_into_these_in_ωB97M-V_eV": 1.54}, {"dissociative ionisation": "e⁻ + Cu(acac)(C2H4) → Cu(acac) + C2H4⁺ + 2 e⁻", "eV": {"ωB97M-V": 11.73, "PBE0-D3(BJ)": 11.87, "r²SCAN-D4": 12.19, "B2GP-PLYP-D3(BJ)": 11.99}, "agreement": "They agree on its sign, and span 0.46 eV (4% of ωB97M-V's).", "of_which_eV": {"zero-point": -0.14, "spin–orbit": 0.0}, "dissociation_energy_of_Cu(acac)(C2H4)⁺_into_these_in_ωB97M-V_eV": 4.04}, {"dissociative attachment": "e⁻ + Cu(acac)(C2H4) → Cu(acac)⁻ + C2H4", "eV": {"ωB97M-V": 1.2, "PBE0-D3(BJ)": 1.25, "r²SCAN-D4": 1.5, "B2GP-PLYP-D3(BJ)": 1.44}, "agreement": "They agree on its sign, and span 0.30 eV (25% of ωB97M-V's).", "of_which_eV": {"zero-point": -0.13, "spin–orbit": 0.0}}, {"ion pair": "e⁻ + Cu(acac)(C2H4) → Cu(acac)⁻ + C2H4⁺ + e⁻", "eV": {"ωB97M-V": 11.43, "PBE0-D3(BJ)": 11.46, "r²SCAN-D4": 11.67, "B2GP-PLYP-D3(BJ)": 11.72}, "agreement": "They agree on its sign, and span 0.29 eV (3% of ωB97M-V's).", "of_which_eV": {"zero-point": -0.19, "spin–orbit": 0.0}}]}], "notes": ["In ωB97M-V the lowest dissociative ionisation here is e⁻ + Cu(acac)(C2H4) → Cu(acac)⁺ + C2H4 + 2 e⁻, at 9.23 eV. It's the lowest in the other methods too.", "In ωB97M-V the lowest dissociative attachment here is e⁻ + Cu(acac)(C2H4) → Cu(acac)⁻ + C2H4, at 1.20 eV. It's the lowest in the other methods too."]}, "structures": [{"species": "Cu(acac)(C2H4)", "spin": "singlet", "in_ωB97X-D3(BJ)": {"parts": [{"part": "Cu", "count": 1, "Hirshfeld_charge_e": 0.46}, {"part": "acac", "count": 1, "distances_Å": {"Cu–O": [1.94, 1.94]}, "Hirshfeld_charge_e": -0.42}, {"part": "C2H4", "count": 1, "distances_Å": {"Cu–C": [2.003, 2.003]}, "Hirshfeld_charge_e": -0.03}], "angles_degrees": {"C2H4–Cu–O": [131], "O–Cu–O": [98]}, "zero_point_energy_eV": 4.559, "atoms_Å": "Cu 0.000 0.000 0.000; C 0.535 -1.778 3.779; C 0.834 -1.049 2.487; O -0.158 -0.911 1.706; C 2.148 -0.591 2.254; C 2.595 0.102 1.111; C 4.048 0.519 1.033; O 1.890 0.427 0.106; H 1.417 -1.879 4.426; H 0.139 -2.778 3.540; H -0.256 -1.236 4.319; H 2.886 -0.792 3.031; H 4.100 1.612 0.913; H 4.625 0.221 1.919; H 4.500 0.071 0.135; C -1.760 0.037 -0.956; C -0.792 0.677 -1.711; H -2.034 -1.006 -1.151; H -2.450 0.603 -0.321; H -0.273 0.158 -2.524; H -0.690 1.767 -1.695"}}, {"species": "Cu(acac)(C2H4)⁺", "spin": "doublet", "⟨S²⟩_in_ωB97M-V": 0.76, "starts_relaxed": {"by the learned potential": 26, "by DFT": 3}, "in_ωB97X-D3(BJ)": {"parts": [{"part": "Cu", "count": 1, "Hirshfeld_charge_e": 0.47, "Hirshfeld_spin": 0.02}, {"part": "acac", "count": 1, "distances_Å": {"Cu–O": [2.024, 2.025]}, "Hirshfeld_charge_e": 0.41, "Hirshfeld_spin": 0.98}, {"part": "C2H4", "count": 1, "distances_Å": {"Cu–C": [2.053, 2.054]}, "Hirshfeld_charge_e": 0.12, "Hirshfeld_spin": 0.0}], "angles_degrees": {"C2H4–Cu–O": [135], "O–Cu–O": [90]}, "zero_point_energy_eV": 4.498, "atoms_Å": "Cu 0.000 0.000 0.000; C 0.665 -1.915 3.854; C 0.905 -1.149 2.589; O -0.006 -0.979 1.771; C 2.260 -0.616 2.369; C 2.715 0.159 1.203; C 4.147 0.599 1.188; O 1.958 0.441 0.268; H 1.347 -2.780 3.903; H -0.376 -2.256 3.899; H 0.889 -1.277 4.725; H 3.002 -0.816 3.149; H 4.361 1.163 0.272; H 4.355 1.225 2.072; H 4.809 -0.280 1.251; C -1.789 0.023 -1.008; C -0.845 0.706 -1.734; H -2.014 -1.029 -1.218; H -2.486 0.548 -0.345; H -0.289 0.219 -2.543; H -0.761 1.797 -1.671"}}], "notes_on_the_results": {"doubts": ["The double hybrid lies 0.85 eV outside the other functionals' range for e⁻ + Cu(acac)(C2H4) → Cu(acac)⁺ + C2H4 + 2 e⁻. Either side may be wrong, as where one determinant describes a species badly.", "In r²SCAN-D4, Cu(acac)(C2H4)⁺ at the neutral's structure slid away from the electronic state that it started in."]}, "run_times": ["ωB97X-D3(BJ) relaxations of a neutral species, with its vibrations, and its single points in four functionals and with spin–orbit coupling, and its ions at that structure, its Hartree–Fock orbitals and its dipole in small fields, in PySCF, 3 runs (14 to 21 atoms): 653 to 2,217 s each on 8 vCPUs (AMD EPYC, Intel Xeon).", "search over the ions' shapes, conformers and spins, with the learned potential OrbMol-v2, 5 runs (6 to 21 atoms): 25 to 151 s each on 4 vCPUs (AMD EPYC).", "ωB97X-D3(BJ) relaxations of a cation, with its vibrations, and its single points in four functionals and with spin–orbit coupling, in PySCF, 3 runs (14 to 21 atoms): 431 to 2,338 s each on 8 vCPUs (AMD EPYC).", "ωB97X-D3(BJ) relaxations of an anion, in PySCF (21 atoms): 2,906 s on 8 vCPUs (Intel Xeon).", "search over shapes, conformers and spins, with the learned potential OrbMol-v2 (7 atoms): 22 s on 4 vCPUs (AMD EPYC).", "ωB97X-D3(BJ) relaxations of a neutral species, with its vibrations, and its single points in four functionals and with spin–orbit coupling, and its ions at that structure, its Hartree–Fock orbitals and its dipole in small fields, in PySCF, 2 runs (6 to 7 atoms): 58 to 438 s each on 4 vCPUs (AMD EPYC).", "ωB97X-D3(BJ) relaxations of a cation, with its vibrations, and its single points in four functionals and with spin–orbit coupling, in PySCF, 2 runs (6 to 7 atoms): 63 to 214 s each on 4 vCPUs (AMD EPYC).", "ωB97X-D3(BJ) relaxations of an anion, with its vibrations, and its single points in four functionals and with spin–orbit coupling, in PySCF (7 atoms): 511 s on 4 vCPUs (AMD EPYC).", "ωB97X-D3(BJ) relaxations of an anion, with its vibrations, and its single points in four functionals and with spin–orbit coupling, in PySCF, 2 runs (14 to 15 atoms): 517 to 1,000 s each on 8 vCPUs (AMD EPYC, Intel Xeon).", "ωB97X-D3(BJ) relaxations of an anion, in PySCF (6 atoms): 246 s on 4 vCPUs (Intel Xeon)."]}